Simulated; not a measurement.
{"formula": "TaO2I", "space_group": "Cmcm", "property": "effective masses", "method": {"name": "r²SCAN+rVV10 without spin–orbit coupling or phonons, as the bare bands' conductivity masses, averaged over each edge's carriers at 300 K", "program": "The DFT code and BoltzTraP2 26.3.1", "known_error": "In our tests against HSE06 with spin–orbit coupling, r²SCAN's mean masses were 8% off for the electrons of 12 semiconductors and 13% off for the holes of nine, which were mostly too light."}, "notes": ["The layers lie in the ac plane.", "A carrier's mass is the harmonic mean over directions.", "The distance to the next band is the least at one k-point, among the states within 0.1 eV of the edge.", "Values are capped at 50 mₑ. A heavier mass is only rough, and the interpolation's noise can make it far too light.", "Coordinates of k are in the reciprocal axes of the conventional cell."], "caution": "The crystal's structure or ground state is in some doubt; see the notes after the results.", "values": {"electron_mass_mₑ": 0.49, "electron_masses_by_direction_mₑ": {"along a": 0.27, "along c": 0.42, "along b": "over 50"}, "electron_mass_within_layers_mₑ": 0.33, "electron_density_of_states_mass_mₑ": 1.2, "effective_density_of_conduction_states_at_300_K_per_cm3": 3.4e+19, "conduction_bottom_at": "zone-boundary point k = (0, 1, 0)", "distance_to_the_next_conduction_band_eV": 0.31, "hole_mass_mₑ": 0.85, "hole_masses_by_direction_mₑ": {"along a": 0.42, "along c": 1.4, "along b": 2.2}, "hole_mass_within_layers_mₑ": 0.65, "hole_density_of_states_mass_mₑ": 1.6, "effective_density_of_valence_states_at_300_K_per_cm3": 5.3e+19, "valence_top_at": "near k = (0, 1, 0.4)", "distance_to_the_next_valence_band_eV": 0.0}, "structure": {"cell": {"a": 3.841, "b": 20.999, "c": 3.777}, "sites": [["Ta", "4c", 0, 0.0662, 0.25], ["O", "4c", 0, 0.5731, 0.25], ["O", "4c", 0, 0.9685, 0.25], ["I", "4c", 0, 0.8257, 0.25]], "relaxed_in": "r²SCAN+rVV10", "starting_structure": "a calculated one from the Alexandria database"}, "ground_state": {"method": "r²SCAN+rVV10", "program": "dft", "energy_above_hull_meV_per_atom": 0, "magnetic_order": "none"}, "notes_on_the_results": {"notes": ["Electrons, whose edge lies at the zone-boundary point k = (0, 1, 0): 0.27 mₑ along a, 0.42 along c and 12000 along b, with a harmonic mean of 0.49. Within the layers the mass runs from 0.27 mₑ along a to 0.42 along c, with a harmonic mean of 0.33. Their density-of-states mass, with all bands and valleys, is 1.22 mₑ. At the edge's own wavevector, the next band lies 0.39 eV higher. Among the states within 0.1 eV of the edge, that vertical distance falls to about 0.31 eV.", "The remaining notes are on the crystal's structure and ground state.", "At its size, the gap in r²SCAN+rVV10 is typically 20 to 40% too narrow, by our tests, and can be under half the real one."]}, "run_times": {"this_property": ["r²SCAN+rVV10 single point with band energies, 2 runs (8 atoms, 128 k-points): 13 s (bands at 1 k-point) and 18 s (bands at 80 k-points) on 4 vCPUs (Intel Xeon).", "r²SCAN+rVV10 single point with band energies, 5 runs (8 atoms, 128 k-points): from 6 s (bands at 248 k-points) to 8 s (bands at 320 k-points) on 16 vCPUs (AMD EPYC), summing to 35 s.", "BoltzTraP2, band interpolation and Boltzmann transport (8 atoms, 4 bands, 696 irreducible k-points): 38 s on 4 vCPUs (AMD EPYC).", "Together these used 14 vCPU-minutes."]}}